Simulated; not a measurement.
{"formula": "EuSe", "space_group": "Fm-3m", "property": "Mössbauer parameters", "of": {"nucleus": "151Eu"}, "method": {"name": "r²SCAN+rVV10", "program": "dft", "known_error": "In our tests its isomer shifts missed 26 measured ones by 1.3 mm/s on average, of a range of 14."}, "notes": ["The parameters are for atoms at rest. Velocities are for the γ ray of 21.54 keV.", "The isomer shift is against EuF₃, from the density at the nucleus by a straight line that is fitted to the measured shifts of 26 sites. It spreads the shifts of Eu(II) about half as widely again as they are measured. For Eu(III) it has held only in oxides and a fluoride. Beside Cl and Br, r²SCAN left that ion partly divalent, and its shift 4 mm/s too low.", "In a metal, Eu that is really trivalent or of intermediate valence can come out too nearly divalent, with a shift that is several mm/s too low.", "The remaining notes are on the crystal's structure and ground state.", "r²SCAN can make the volume of a compound of divalent Eu 5% too small."], "caution": "The crystal's structure or ground state is in some doubt; see the notes after the results.", "structure": {"cell": {"a": 6.078}, "sites": [["Eu", "4a", 0, 0, 0], ["Se", "4b", 0.5, 0.5, 0.5]], "relaxed_in": "r²SCAN+rVV10", "starting_structure": "a measured one from the Crystallography Open Database"}, "values": {"sites": {"Eu": {"isomer_shift_mm_per_s": -11.1, "quadrupole_coupling_mm_per_s": 0}}}, "ground_state": {"method": "r²SCAN+rVV10", "program": "dft", "energy_above_hull_meV_per_atom": 0, "magnetic_order": "ferromagnetic"}, "notes_on_the_results": {"notes": ["No hyperfine field is given, since in our tests at Eu and Gd its contact part was 3 to 8 times the whole measured field.", "The remaining notes are on the crystal's structure and ground state.", "Its volume ends 5% smaller than in the measured structure from which it began, which is beyond the usual error.", "r²SCAN puts europium's filled 4f states too high, which often closes a gap, and then makes its magnetic order unreliable. In that functional the crystal's electrons nearly fill whole bands, so the real one may well be a semiconductor.", "r²SCAN+rVV10 can choose the wrong magnetic order in a metal."]}, "run_times": {"this_property": ["r²SCAN+rVV10 single point with electric field gradients (2 atoms, 26×26×26 k-mesh, spin-polarised): 19 s on 16 vCPUs (AMD EPYC).", "r²SCAN+rVV10 single point with electric field gradients (2 atoms, 19×19×19 k-mesh, spin-polarised): 39 s on 4 vCPUs (AMD EPYC).", "Together these used 7.7 vCPU-minutes."]}}